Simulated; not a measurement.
{"conductor": "IrAl (CsCl type)", "boundary": "Σ3 (11-1)/(-1-15)[1-10] asymmetric tilt boundary", "disorientation_deg": 60.0, "series": ["The resistance of grain boundaries in IrAl (CsCl type): the misorientation of the (111) twin, on other planes through [1-10]", "The resistance of the Σ3 (11-1)/(-1-15)[1-10] asymmetric tilt boundary in cubic conductors"], "method": "Landauer transmission at zero bias between two semi-infinite perfect crystals, from plane-wave PAW DFT in our DFT code, in r²SCAN, PBEsol, LAK (the meta-GGA of Lebeda, Aschebrock and Kümmel) and PBEsol+SOC (with spin–orbit coupling), all on one structure. The junction's potential comes from a slab of 350 atoms, with about 15 Å or more of each crystal, k-points that span 57 Å or more, Fermi–Dirac occupations at 300 K and no search for lower electronic states. Each crystal's potential comes from a bulk run of its own. The plane waves fade out smoothly around 570 eV in r²SCAN, 330 eV in PBEsol, 570 eV in LAK and 330 eV in PBEsol+SOC. The conductance per area, G, is averaged over the electrons' energies at 300 K, with the atoms at rest, and is summed over 919 inequivalent k-points in r²SCAN, which the program refined. With G₁ and G₂ the perfect crystals' ballistic conductances, the specific resistance is 1/G − (1/G₁ + 1/G₂)/2, a formula that takes the arriving electrons' directions to be randomised. 1 fΩ m² is 10⁻¹⁵ Ω m². In r²SCAN, PBEsol, LAK and PBEsol+SOC we left out the program's second self-consistent run, at 300 K and on refined k-points.", "structure_found_by": "The clean boundary is flat, ordered and at 0 K. 2,385 trials on interatomic potentials, ranked by the learned potential PET-MAD, proposed its forms, at the crystal's own composition. r²SCAN relaxed the best in a periodic bicrystal, whose boundaries are about 15 Å apart, and this is the lowest that ended soundly, or the simplest that ties with it. It was then set between two perfect crystals at r²SCAN's lattice, which were held at the offset of that bicrystal's grains, and r²SCAN relaxed the 21 Å between them again, in a slab with about 7 Å or more of each.", "tests": "On 15 ordered grain boundaries in 11 conductors, 25 Å of each crystal in the slab changed the resistance by at most 0.5%. Relaxing a region about 10 Å thicker around each of those boundaries changed its resistance by at most 2%. As a second code, SIESTA with TBtrans repeated 200 of our smaller ordered boundaries in PBEsol, on the same structures and by the same formula. Of those, 95 had a guest, and 183 were drawn at random. It gave no result on 2 more. Our DFT code's whole resistance differed from SIESTA's by a median 1.3%, and by at most 20%.", "lab_check": "We found no usable measurement of the resistance of a boundary or fault in such a compound. On elemental metals' clean boundaries this method missed its lab check, as in earlier studies, since real polycrystals resisted up to several times as much.", "doubts": ["Some of these results are doubtful; see the notes after them."], "results": {"r²SCAN": {"specific_resistance_fOhm_m2": 8.67, "conductance_per_fOhm_m2": 0.08433, "perfect_crystal's_ballistic_conductance_per_fOhm_m2": {"lower grain": 0.31, "upper grain": 0.316}, "percent_of_channels_reflected": {"lower grain": 72.8, "upper grain": 73.3}, "percent_that_must_reflect_for_want_of_a_channel_at_the_same_wavevector_of_this_cell": {"lower grain": 11.0, "upper grain": 13.0}, "program's_estimate_of_the_k_sum's_error_in_the_conductance_percent": 0.8}, "PBEsol": {"specific_resistance_fOhm_m2": 7.74, "conductance_per_fOhm_m2": 0.09287, "perfect_crystal's_ballistic_conductance_per_fOhm_m2": {"lower grain": 0.327, "upper grain": 0.335}, "percent_of_channels_reflected": {"lower grain": 71.6, "upper grain": 72.2}, "percent_that_must_reflect_for_want_of_a_channel_at_the_same_wavevector_of_this_cell": {"lower grain": 10.0, "upper grain": 12.0}, "program's_estimate_of_the_k_sum's_error_in_the_conductance_percent": 0.8}, "LAK": {"specific_resistance_fOhm_m2": 10.5, "conductance_per_fOhm_m2": 0.07109, "perfect_crystal's_ballistic_conductance_per_fOhm_m2": 0.284, "percent_of_channels_reflected": 74.9, "percent_that_must_reflect_for_want_of_a_channel_at_the_same_wavevector_of_this_cell": 16.0, "program's_estimate_of_the_k_sum's_error_in_the_conductance_percent": 0.8}, "PBEsol+SOC": {"specific_resistance_fOhm_m2": 9.35, "conductance_per_fOhm_m2": 0.07959, "perfect_crystal's_ballistic_conductance_per_fOhm_m2": {"lower grain": 0.307, "upper grain": 0.315}, "percent_of_channels_reflected": {"lower grain": 74.1, "upper grain": 74.7}, "percent_that_must_reflect_for_want_of_a_channel_at_the_same_wavevector_of_this_cell": {"lower grain": 11.0, "upper grain": 13.0}, "program's_estimate_of_the_k_sum's_error_in_the_conductance_percent": 0.8}}, "range_across_methods_as_percent_of_their_mean": 30.8, "resistivity_that_one_such_boundary_across_a_line_every_10_nm_would_add_uOhm_cm": {"r²SCAN": 86.7, "PBEsol": 77.4, "LAK": 105, "PBEsol+SOC": 93.5}, "copper_calculated_likewise": {"boundary": "Σ5 (210)[001] symmetric tilt boundary", "specific_resistance_fOhm_m2": {"r²SCAN": 0.142, "PBEsol": 0.14, "LAK": 0.146}, "this_boundary's_over_that": {"r²SCAN": 61, "PBEsol": 55, "LAK": 72}}, "the_boundary": {"about": "In r²SCAN, for the clean boundary in the periodic bicrystal. A bond joins unlike atoms within 3.24 Å. An atom is disturbed if its neighbours lie, as a root mean square, over a tenth of the shortest bond from their places in either grain.", "lattice_constants_A": [2.994, 2.994, 2.994], "energy_J_m2": 0.844, "excess_volume_A3_per_A2": 0.33, "repeat's_area_A2": 93.1, "the_boundary's_plane_is": "no mirror or glide plane", "disturbed_atoms_per_nm2": 37.6, "net_bonds_missing_per_nm2": 17.2, "shortest_distances_A": {"bicrystal": {"Al–Al": 2.65, "Al–Ir": 2.47, "Ir–Ir": 2.69}, "bulk": {"Al–Al": 2.99, "Al–Ir": 2.59, "Ir–Ir": 2.99}}}, "its_electrons": {"method": "r²SCAN", "percent_reflected_at_0.15_eV_below_the_Fermi_level_at_it_and_0.15_eV_above": [67, 73, 78], "least_and_most_Bader_charge_e": {"between_the_crystals": {"Al": [2.07, 2.33], "Ir": [-3.31, -1.61]}, "in_the_lower_crystal": {"Al": 2.33, "Ir": -2.33}}}, "structure": {"repeat_in_the_plane_A": [[8.4672, 0.0, 0.0], [-2.1168, 10.9992, 0.0]], "lower_crystal": {"fills_the_heights_below_A": 5.272, "vectors_A": [[-2.1168, -3.6664, 0.0], [4.2336, 0.0, 0.0], [-2.1168, -1.2221, 1.7284]], "atoms_A": [["Ir", 5.292, 5.5, 8.297], ["Al", 5.292, 3.055, 9.161]]}, "atoms_between_A": [["Al", 1.057, 5.499, 5.693], ["Al", 5.292, 5.499, 5.691], ["Al", 7.409, 1.837, 5.685], ["Al", 3.175, 1.836, 5.685], ["Al", 3.174, 9.164, 5.685], ["Al", -1.058, 9.164, 5.684], ["Ir", -1.059, 6.718, 6.568], ["Ir", 3.175, 6.72, 6.57], ["Ir", 5.295, 3.059, 6.568], ["Ir", 1.056, 3.058, 6.567], ["Ir", 1.059, 10.388, 6.559], ["Ir", 5.291, 10.391, 6.559], ["Al", 7.409, 4.281, 7.438], ["Al", 3.174, 4.28, 7.424], ["Al", 5.29, 0.613, 7.417], ["Al", 1.06, 0.613, 7.416], ["Al", 1.058, 7.939, 7.428], ["Al", 5.292, 7.939, 7.422], ["Ir", -1.06, 9.164, 8.268], ["Ir", 5.291, 5.497, 8.292], ["Ir", 3.176, 9.164, 8.273], ["Ir", 3.176, 1.839, 8.273], ["Ir", 1.058, 5.498, 8.295], ["Ir", 7.409, 1.838, 8.282], ["Al", 5.292, 10.385, 9.132], ["Al", 1.057, 10.382, 9.138], ["Al", -1.055, 6.719, 9.173], ["Al", 5.294, 3.059, 9.166], ["Al", 1.057, 3.059, 9.167], ["Al", 3.17, 6.723, 9.181], ["Ir", 1.066, 0.611, 9.978], ["Ir", 5.298, 7.939, 9.992], ["Ir", 5.283, 0.609, 9.982], ["Ir", 1.05, 7.945, 9.998], ["Ir", 3.172, 4.277, 10.003], ["Ir", 7.412, 4.285, 10.031], ["Al", 3.176, 1.828, 10.871], ["Al", 7.41, 1.834, 10.87], ["Al", -1.061, 9.158, 10.876], ["Al", 3.173, 9.16, 10.881], ["Al", 5.291, 5.506, 10.909], ["Al", 1.057, 5.508, 10.938], ["Ir", 5.294, 10.385, 11.661], ["Ir", 1.05, 10.369, 11.689], ["Ir", 3.159, 6.745, 11.705], ["Ir", 5.298, 3.046, 11.725], ["Ir", -1.046, 6.735, 11.74], ["Ir", 1.058, 3.055, 11.737], ["Al", 3.168, 4.269, 12.593], ["Al", 5.258, 7.935, 12.607], ["Al", 1.057, 0.592, 12.609], ["Al", 5.301, 0.583, 12.614], ["Al", 1.072, 7.938, 12.697], ["Al", 7.423, 4.297, 12.741], ["Ir", 3.184, 1.793, 13.374], ["Ir", 7.418, 1.808, 13.376], ["Ir", 5.255, 5.507, 13.423], ["Ir", -1.052, 9.147, 13.439], ["Ir", 3.143, 9.178, 13.446], ["Ir", 1.093, 5.581, 13.528], ["Al", 5.295, 10.33, 14.252], ["Al", 1.056, 10.306, 14.28], ["Al", 5.322, 3.163, 14.371], ["Al", 1.075, 3.154, 14.372], ["Al", -1.147, 6.525, 14.438], ["Al", 3.276, 5.47, 14.966], ["Ir", 5.254, 7.881, 15.08], ["Ir", 1.088, 0.687, 15.2], ["Ir", 5.308, 0.716, 15.205], ["Al", 1.231, 7.318, 15.471], ["Ir", 3.207, 2.782, 15.877], ["Ir", 7.451, 2.745, 15.896], ["Al", -1.1, 9.216, 16.008], ["Al", 3.252, 9.265, 16.021], ["Ir", 1.112, 4.815, 16.375], ["Ir", 5.351, 4.825, 16.377], ["Al", 3.207, 0.364, 16.706], ["Al", 7.44, 0.362, 16.719], ["Ir", -1.029, 6.863, 16.94], ["Ir", 3.279, 6.9, 16.995], ["Al", 5.329, 2.405, 17.228], ["Al", 1.098, 2.374, 17.235], ["Ir", 1.103, 8.909, 17.501], ["Ir", 5.324, 8.886, 17.639], ["Al", 7.461, 4.442, 17.753], ["Al", 3.228, 4.447, 17.772], ["Ir", -1.014, 10.913, 18.126], ["Ir", 3.205, 10.926, 18.131], ["Al", 1.099, 6.462, 18.342], ["Al", 5.364, 6.437, 18.366], ["Ir", 3.217, 1.984, 18.731], ["Ir", 7.448, 1.979, 18.739], ["Al", -1.001, 8.464, 18.951], ["Al", 3.197, 8.488, 18.988], ["Ir", 1.102, 4.015, 19.276], ["Ir", 5.34, 4.012, 19.286], ["Al", 1.096, 10.51, 19.541], ["Al", 5.334, 10.519, 19.555], ["Ir", 3.217, 6.038, 19.863], ["Ir", -1.008, 6.035, 19.866], ["Al", 1.101, 1.556, 20.121], ["Al", 5.332, 1.558, 20.125], ["Ir", 1.098, 8.068, 20.447], ["Ir", 5.338, 8.072, 20.464], ["Al", 3.218, 3.604, 20.704], ["Al", 7.455, 3.602, 20.706], ["Ir", -1.013, 10.109, 21.012], ["Ir", 3.213, 10.113, 21.018], ["Al", 5.336, 5.634, 21.28], ["Al", 1.105, 5.63, 21.281], ["Ir", 3.218, 1.144, 21.592], ["Ir", 7.452, 1.143, 21.595], ["Al", -1.016, 7.659, 21.865], ["Al", 3.219, 7.659, 21.865], ["Ir", 1.102, 3.182, 22.156], ["Ir", 5.336, 3.183, 22.158], ["Al", 5.336, 9.696, 22.444], ["Al", 1.1, 9.694, 22.444], ["Ir", 3.219, 5.216, 22.739], ["Ir", 7.454, 5.215, 22.742], ["Al", 1.102, 0.735, 23.019], ["Al", 5.334, 0.739, 23.022], ["Ir", 5.336, 7.25, 23.321], ["Ir", 1.102, 7.251, 23.321], ["Al", 7.453, 2.772, 23.596], ["Al", 3.219, 2.771, 23.595], ["Ir", 3.218, 9.29, 23.894], ["Ir", -1.014, 9.289, 23.894], ["Al", 5.336, 4.806, 24.174], ["Al", 1.102, 4.806, 24.174], ["Ir", 3.218, 0.323, 24.469], ["Ir", 7.453, 0.323, 24.469], ["Al", 3.218, 6.84, 24.755], ["Al", -1.014, 6.84, 24.756], ["Ir", 1.102, 2.36, 25.034], ["Ir", 5.336, 2.361, 25.035], ["Al", 1.102, 8.875, 25.337], ["Al", 5.335, 8.876, 25.336], ["Ir", 7.453, 4.394, 25.614], ["Ir", 3.218, 4.394, 25.612], ["Al", -1.015, 10.917, 25.916], ["Al", 3.219, 10.917, 25.916], ["Ir", 5.336, 6.432, 26.185], ["Ir", 1.102, 6.432, 26.187]], "upper_crystal": {"fills_the_heights_above_A": 26.344, "vectors_A": [[-4.2336, 0.0, 0.0], [2.1168, -10.9992, 0.0], [-2.1168, 2.0369, 0.5761]], "atoms_A": [["Ir", 5.336, 7.244, 23.32], ["Al", 5.336, 4.799, 24.184]]}}, "notes_on_the_results": {"doubts": ["In r²SCAN, PBEsol, LAK and PBEsol+SOC: a crystal's potential in the slab strays from its bulk's by over 0.15 eV somewhere, so the slab may be too short.", "In the transmission's longer slab r²SCAN leaves a force of 0.25 eV/Å on a relaxed atom."]}, "run_times": ["r²SCAN relaxation between two leads, in our DFT code (240 atoms): 270 s on 32 vCPUs (AMD EPYC).", "r²SCAN transmission in our DFT code (350 atoms): 1,521 s on one H100.", "PBEsol transmission in our DFT code (350 atoms): 925 s on one H100.", "LAK transmission in our DFT code (350 atoms): 1,657 s on one H100.", "transmission in our DFT code, with no result as it ran out of memory: 146 s on one H100.", "PBEsol+SOC transmission in our DFT code, in which at least one calculation stopped for want of memory: 1,605 s on 32 vCPUs (Intel Xeon).", "PBEsol+SOC transmission in our DFT code (350 atoms): 11,809 s on one H100."]}